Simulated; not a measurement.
{"formula": "YAg8In3", "space_group": "P3m1", "property": "Bader charges", "method": {"name": "r²SCAN, with Bader's analysis of the density", "program": "our DFT code", "known_error": "In our tests on over 100 crystals, our DFT code's and VASP's mean charges of an element differed by 0.01 e in the median, and by about 0.3 e at most, in perchlorates, where our DFT code's match a calculation with all the electrons."}, "notes": ["Sites are numbered by element in the order of the structure's list, and are given only where an element's atoms differ by 0.05 e or more.", "A Bader charge is not an oxidation state: in a salt it's usually smaller, and in an alloy it also counts how the atoms share the space.", "Our own script averages the atoms' charges, and gives any maximum of the density on a bond between two like atoms of a non-metal or metalloid to those atoms.", "Electrons between the atoms, as in an electride, count as an atom's unless the density has a maximum there."], "structure": {"cell": {"a": 5.561, "c": 8.972}, "sites": [["Y", "1a", 0, 0, 0], ["Ag", "1b", "1/3", "2/3", 0.0717], ["Ag", "1b", "1/3", "2/3", 0.5689], ["Ag", "3d", 0.1631, 0.8369, 0.3213], ["Ag", "3d", 0.5028, 0.4972, 0.8175], ["In", "1a", 0, 0, 0.6276], ["In", "1c", "2/3", "1/3", 0.1289], ["In", "1c", "2/3", "1/3", 0.509]], "relaxed_in": "r²SCAN", "starting_structure": "a calculated one from the Alexandria database"}, "values": {"mean_charges_e": {"Y": 1.71, "Ag": -0.28, "In": 0.16}, "charges_of_unlike_sites_e": {"Ag1": -0.36, "Ag2": -0.16, "Ag3": -0.23, "Ag4": -0.33, "In1": 0.15, "In2": 0.0, "In3": 0.34}, "mean_basin_volumes_Å3": {"Y": 16.6, "Ag": 19.3, "In": 23.2}}, "ground_state": {"method": "r²SCAN", "program": "our DFT code", "energy_above_hull_meV_per_atom": 81, "magnetic_order": "none"}, "run_times": {"this_property": ["Our DFT code, r²SCAN single point with Bader charges (12 atoms, 450 k-points): 92 s on 4 vCPUs (Intel Xeon)."]}}